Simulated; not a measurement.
{"formula": "KSn5Br11", "space_group": "C2/m", "property": "Bader charges", "method": {"name": "r²SCAN+rVV10, with Bader's analysis of the density", "program": "our DFT code", "known_error": "In our tests on over 100 crystals, our DFT code's and VASP's mean charges of an element differed by 0.01 e in the median, and by about 0.3 e at most, in perchlorates, where our DFT code's match a calculation with all the electrons."}, "notes": ["Sites are numbered by element in the order of the structure's list, and are given only where an element's atoms differ by 0.05 e or more.", "A Bader charge is not an oxidation state: in a salt it's usually smaller, and in an alloy it also counts how the atoms share the space.", "Our own script averages the atoms' charges, and gives any maximum of the density on a bond between two like atoms of a non-metal or metalloid to those atoms.", "The values leave out spin–orbit coupling.", "The remaining notes are on the crystal's structure and ground state.", "The gap of a halide in r²SCAN+rVV10 is typically 25 to 35% too narrow, by our tests."], "caution": "The crystal's structure or ground state is in some doubt; see the notes after the results.", "structure": {"cell": {"a": 12.766, "b": 13.507, "c": 7.01, "beta": 111.1}, "sites": [["K", "2a", 0, 0, 0], ["Sn", "2b", 0, 0.5, 0], ["Sn", "8j", 0.1995, 0.17, 0.7132], ["Br", "2c", 0, 0, 0.5], ["Br", "4i", 0.3128, 0, 0.6002], ["Br", "8j", 0.1149, 0.2207, 0.2832], ["Br", "8j", 0.1477, 0.3685, -0.1411]], "relaxed_in": "r²SCAN+rVV10", "starting_structure": "a calculated one from the Alexandria database"}, "values": {"mean_charges_e": {"K": 0.89, "Sn": 1.18, "Br": -0.62}, "charges_of_unlike_sites_e": {"Br1": -0.73, "Br2": -0.58, "Br3": -0.61, "Br4": -0.61}, "mean_basin_volumes_Å3": {"K": 25.6, "Sn": 25.1, "Br": 36.9}}, "ground_state": {"method": "r²SCAN+rVV10", "program": "our DFT code", "energy_above_hull_meV_per_atom": 74, "magnetic_order": "none"}, "notes_on_the_results": {"notes": ["The remaining notes are on the crystal's structure and ground state.", "The crystal's relaxation moved far from the starting structure."]}, "run_times": {"this_property": ["Our DFT code, r²SCAN+rVV10 single point with Bader charges (17 atoms, 75 k-points): 14 s on 16 vCPUs (Intel Xeon)."]}}